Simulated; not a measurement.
{"material": "amorphous Ga₀.₆Zr₀.₄O₁.₇ on GaN", "family": "amorphous insulators on GaN and silicon carbide", "design": {"channel": "GaN", "host": "Ga", "guest": "Zr", "share": 0.4, "nitrogen": 0}, "what": "band alignment of amorphous Ga₀.₆Zr₀.₄O₁.₇ on GaN(0001)", "method": "The line-up is the mean of 10 stacks in r²SCAN, and the insulator's edges are the median of 6 vibrating cells in dielectric-dependent PBE0. All were quenched with the learned potential PET-MAD. The channel's edges are HSE06's, with spin–orbit coupling. The code is our DFT code, but for the channel's lattice and spin–orbit shift and the permittivity, which are VASP's. The interfaces are abrupt, with no interlayer. A stack has a gap if r²SCAN gives it over 0.3 eV at its one k-point. The others are averaged in, and the barriers are unsound if they are the majority. The optical permittivity is from r²SCAN in VASP.", "check_against_measurements": {"summary": "Barriers for holes were compared with 18 photoemission values from three groups, mostly of simple oxides on GaN. A change of insulator within one group's values was 0.63 eV off, against 1.03 eV for predicting no change, but among the metal oxides alone it was hardly better than predicting no change. Barriers for electrons failed the same check (1.6 eV off, no better than no change), and oxynitrides, the interface's own dipole and the other properties are unchecked.", "properties": {"barrier for holes": {"bar": "missed, with an error in a change of 0.63 eV, where 0.5 was allowed and predicting no change gives 1.03", "least_change_taken_as_resolved": "0.65 eV"}}, "failed": {"barrier for electrons": "an error in a change of 1.63 eV, against a bar of 0.50 and 1.60 for predicting no change"}}, "known_limit": "Against 12 measured cases on GaN and SiC, ten of this method's conduction edges were within about 0.8 eV, as often high as low. MgO's was about 3 eV too low, and that of an oxide of Al and Ti 1.5 eV too high. So a change in the barrier for electrons between insulators was no better than predicting none.", "caveats": ["By our own rule, a cell is partly crystallised if its cations' strongest Bragg peak is over half a perfect crystal's. Glassy ones have 0.15 to 0.4 of it, and some lie between.", "The hybrid's gaps of these glasses can miss those of real films by about 2 eV either way. Silica's is 9.9 eV against a measured 8.9 (Afanas'ev and Stesmans, 2000), and MgO's barriers on GaN are 2.3 eV for holes and 0.1 for electrons, against a measured 1.2 and 2.8 (Supardan and colleagues, 2019)."], "against_photoemission": "This very pair wasn't compared. In the check's Ga₂O₃ on GaN, the insulator's conduction edge over the channel's valence edge is 0.38 eV below one group's measured value, and the barrier for holes is within 0.1 eV of one group's measured value. This design may miss by another amount.", "percent_of_stacks_with_a_gap": 100.0, "channel_gap_ev": 3.154, "values": {"electron_barrier_ev": 1.119, "hole_barrier_ev": 1.015, "insulator_gap_ev": 5.289, "density_g_cm3": 5.076, "optical_permittivity": 3.842}, "standard_errors_of_sampling": {"electron_barrier_ev": 0.097, "hole_barrier_ev": 0.096, "insulator_gap_ev": 0.082, "density_g_cm3": 0.072, "optical_permittivity": 0.059}, "partly_crystallised_but_counted_with_the_rest": {"stacks": "0 of 10", "cells_of_the_glass": "0 of 6"}, "definitions": "The barrier for holes is the channel's valence edge less the insulator's, and that for electrons is the insulator's conduction edge less the channel's. By our own rule, the glass's valence edge passes over one filled level for every 20 anions, which in oxides usually puts it 0.2 to 0.7 eV under the highest, and with nitrogen can put it further. Its conduction edge passes over up to as many empty levels that are spread over fewer than ten atoms.", "run_times": ["r²SCAN and HSE06 on the channel's crystal in our DFT code (4 atoms): 11 s on 16 vCPUs (Intel Xeon).", "melt, quench and vibrations of the glass with PET-MAD, 6 runs (108 atoms): 845 to 2,530 s each on 4 vCPUs (AMD EPYC, Intel Xeon).", "r²SCAN relaxation of the glass in our DFT code, 6 runs (108 atoms): 100 to 278 s each on 16 vCPUs (AMD EPYC, Intel Xeon).", "levels of the glass in our DFT code, once with HSE06 and twice with dielectric-dependent PBE0, 6 runs (108 atoms): 224 to 487 s each on 16 vCPUs (AMD EPYC, Intel Xeon).", "melt and quench of the insulator on the channel with PET-MAD, 10 runs (293 atoms): 743 to 3,236 s each on 16 vCPUs (AMD EPYC, Intel Xeon).", "r²SCAN relaxation of the stack in our DFT code, 10 runs (383 atoms): 371 to 941 s each on 16 vCPUs (AMD EPYC, Intel Xeon)."]}